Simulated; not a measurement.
{"film": "amorphous In–Zn oxide (In:Zn = 5:1)", "defect": "an oxygen vacancy", "method": "Plane-wave PAW DFT in VASP 6.6.1, with the potentials In_d, Ga_d_GW, Zn, O and H, at 450 eV, in a periodic amorphous cell of about 72 metal atoms, made self-consistent at the one k-point (¼, ¼, ¼). Each run begins with a rough one in PBEsol, which in a charged cell gives a BRMIX warning, as it starts from neutral atoms. Every run is a single point at a structure that r²SCAN relaxed in our DFT code, in a cell that a learned potential had quenched. A defect's structure is a minimum from a search about one site. It needn't be the lowest there, nor its charge the stable one. The cell has one defect for about 100 O, and a uniform background cancels any charge. Its O are matched to the perfect film's by the least movement, which also names any vacant site, and a distance from the defect is from the nearest of that site and its H. r²SCAN and LAK are meta-GGAs, and HSE06 is a screened hybrid. A shift is a core electron's binding energy, as XPS sees it, less its element's mean in the perfect cell. An initial-state shift has no hole, and is that of the depth of r²SCAN's 1s level, for the metals too. A shift with the hole comes from the cost in total energy of taking an electron from one atom's O 1s, In 3d, Ga 2p or Zn 2p shell and out of the cell, while the valence electrons relax, without spin, and the atoms and the other core electrons are held. That cost less the 1s level's depth is set against its mean over eight O, or two atoms of that metal, drawn at random from the perfect cell, and the difference is added to the initial-state shift. A defect's cell is aligned with the perfect one on the levels of the half of the atoms that lie furthest from the defect. The atoms described are any hydroxyl's O, the nearest metal to any H on metal and, where electrons are trapped, the nearby metal or pair of metals whose spheres gain most s electrons in r²SCAN. Beside an H, those must also match the metals that hold the electrons in our DFT code. If that leaves no O or no metal, the most changed one is added, which is that within 4 Å whose 1s level the defect moves most, up or down. In, Ga and Zn count as bonded to O within 2.65, 2.35 and 2.5 Å, and to H within 2.45, 2.2 and 2.25, and H to O within 1.3.", "film's_making": "The film is modelled by 7 cubic, periodic and stoichiometric cells of 174 atoms, with no surface and no hydrogen of their own. A learned potential cooled each from a melt, at 30 K/ps from 1,900 to 700 K, at no pressure. Most compositions were cooled more slowly, but those like this one then tend to crystallise. 1 more of this film's cells was dropped for beginning to crystallise. r²SCAN relaxed the cells to zero pressure, though a cube keeps a shear stress of about 1 GPa, and aged them: it put a vacancy (neutral, and +2) or a proton at each O, or a hydride beside each metal atom, relaxed, undid that and relaxed again, and kept any form that was over 0.04 eV lower with no O–O or metal–metal bond. A wider search can still find lower ones. A sputtered or ALD film isn't made so, and its structure may differ.", "known_errors": "An initial-state shift can have the wrong sign beside a defect: in our first 450 or so defects, r²SCAN's hole added 0.4 to 1.0 eV at a hydroxyl, and took 0.3 to 1.0 eV from a metal with trapped electrons, 0.2 ± 0.1 from a hydride's metal and 0.1 ± 0.2 from an O beside a vacancy. Beside a charged defect that was alone, with no free carriers, the shifts would be roughly 0.2 eV higher for each positive charge and lower for each negative one, which can be 100% of them, and that isn't added. The few drawn atoms leave the zero of the shifts with a hole unsure by about 0.04 eV, or 8% of a shift of 0.5 eV. In five defects' cells, a cutoff of 600 eV or four k-points moved r²SCAN's shifts by at most 0.01 eV, or 2% of their mean size. Between gases, such shifts were within about 5% of those of PySCF with all electrons, though each metal had only two or three gases. No larger cell was tried, and no second code has repeated a film.", "lab_check": "Against hydroxyls' measured O 1s shifts in eight crystalline hydroxides and oxyhydroxides, r²SCAN's were 14% (0.16 eV) off on average, mostly too small, which passes our bar of 25%. LAK's and HSE06's were 12% off. In amorphous InGaZnO₄, ZnGa₂O₄ and ZnAl₂O₄, seven separations of O 1s from a metal's line, less the same in that metal's own oxide, were 92% (0.23 eV) off in r²SCAN, which misses that bar, though the sources themselves scatter by 0.1 to 0.3 eV. The shifts of metal–metal bonds in GaSe and InSe had the right sign and were 33% too small, but are too few for a test. No shift at a vacancy or a hydride was checked.", "series": "XPS shifts: oxygen vacancies in amorphous In–Zn oxide (In:Zn = 5:1)", "cell": {"name": "cell 5, site 156", "atoms_with_no_defect": "In60 Zn12 O102", "side_Å": 13.24, "film's_density_g/cm³": 6.63}, "charge": "0", "metals_about_the_vacant_site_in_the_perfect_film": "In3", "atoms_within_4_Å_of_the_defect_or_described_below,_by_their_numbers_in_this_cell,_xyz_in_Å": "the vacant site: 0.00 0.00 0.00; In 25: -0.23 1.08 -1.37; In 55: -0.21 1.00 1.64; O 135: 0.16 -1.13 2.07; In 0: -0.56 -2.31 0.56; O 124: -2.43 0.36 -1.69; O 94: -0.76 -2.53 -1.51; Zn 63: 2.06 -1.08 1.97; O 116: 2.98 0.43 1.07; O 77: 2.16 1.91 -1.45; O 136: -2.14 0.76 2.33; O 167: -0.20 0.18 -3.33; O 78: 0.75 3.00 1.28; O 137: -2.71 -2.26 0.32; O 170: -0.23 3.06 -2.10; O 104: 1.08 1.09 3.44; In 36: -1.71 -1.28 -3.11; O 123: -2.33 2.98 0.30; In 33: 3.06 2.40 0.41; O 166: 3.26 -2.17 0.81", "about_this_form": ["In r²SCAN this form's highest filled level lies 0.3 to 0.7 eV under the conduction edge. "], "atoms": [{"line": "O 1s of atom 135", "is": "the most changed O within 4 Å", "neighbours_(and_how_many_O_each_metal_has)": "Zn at 1.90 Å (4 O), In at 2.05 Å (5 O), In at 2.21 Å (4 O), In at 2.38 Å (6 O)", "from_the_defect_Å": 2.36, "in_the_perfect_film": "Zn at 1.89 Å (4 O), In at 2.13 Å (6 O), In at 2.19 Å (6 O), In at 2.23 Å (5 O)", "moved_from_there_Å": 0.27, "initial-state_shift_in_r²SCAN_eV": 0.59, "of_which_the_change_from_the_perfect_film_eV": 0.57, "shift_with_the_hole_eV": {"r²SCAN": 0.46, "LAK": 0.4, "HSE06": 0.44}}, {"line": "In 3d of atom 25", "is": "a metal with a share of the trapped electrons", "neighbours": "O at 2.11, 2.16, 2.34 and 2.53 Å; nearest metal In at 3.01 Å", "from_the_defect_Å": 1.76, "in_the_perfect_film": "O at 2.03, 2.05, 2.12, 2.31 and 2.39 Å; nearest metal In at 3.22 Å", "moved_from_there_Å": 0.35, "s_electrons_gained_in_r²SCAN": 0.14, "initial-state_shift_in_r²SCAN_eV": 0.31, "of_which_the_change_from_the_perfect_film_eV": 0.12, "shift_with_the_hole_eV": {"r²SCAN": -0.36, "LAK": -0.39, "HSE06": -0.41}}, {"line": "In 3d of atom 55", "is": "a metal with a share of the trapped electrons", "neighbours": "O at 2.06, 2.21, 2.22 and 2.24 Å; nearest metal In at 3.01 Å", "from_the_defect_Å": 1.94, "in_the_perfect_film": "O at 2.04, 2.11, 2.16, 2.23 and 2.23 Å; nearest metal Zn at 3.05 Å", "moved_from_there_Å": 0.25, "s_electrons_gained_in_r²SCAN": 0.07, "initial-state_shift_in_r²SCAN_eV": 0.37, "of_which_the_change_from_the_perfect_film_eV": 0.38, "shift_with_the_hole_eV": {"r²SCAN": -0.17, "LAK": -0.22, "HSE06": -0.21}}], "other_atoms_within_4_Å": {"columns": "the atom (and its neighbours), its distance from the defect in Å, its initial-state shift in r²SCAN, and the change in that from the perfect film, in eV", "rows": ["In 0 (5 O, was 6 O) 2.45 0.35 0.34", "O 124 (In4) 2.98 0.02 0.00", "O 94 (In4) 3.04 0.41 0.23", "Zn 63 (4 O) 3.04 0.16 0.06", "O 116 (In3Zn) 3.20 -0.10 0.01", "O 77 (In4) 3.23 0.02 -0.14", "O 136 (In3) 3.25 -0.53 0.00", "O 167 (In3, was In4) 3.34 -0.20 -0.20", "O 78 (In4) 3.35 0.23 -0.13", "O 137 (In4) 3.54 0.16 0.13", "O 170 (In3) 3.72 -0.03 -0.21", "O 104 (In3) 3.77 0.05 -0.13", "In 36 (6 O) 3.77 -0.22 -0.01", "O 123 (In3) 3.80 -0.51 0.01", "In 33 (6 O) 3.91 -0.15 -0.04", "O 166 (In3Zn) 3.99 -0.06 0.00"]}, "initial-state_shifts_in_r²SCAN_of_the_cell's_101_O": {"mean_change_from_the_perfect_film_of_the_13_within_4_Å_eV": 0.01, "greatest_eV": {"here": 0.94, "at_the_same_sites_in_the_perfect_film": 0.92}, "number_over_+0.8_eV": {"here": 1, "at_the_same_sites_in_the_perfect_film": 1}}, "mean_seconds_for_one_hole_on_16_vCPUs,_with_the_last_two_starting_from_r²SCAN's_orbitals": {"the start in PBEsol": 247, "r²SCAN": 381, "LAK": 535, "HSE06": 2400}, "run_times": ["r²SCAN ground state, with core levels and field gradients, in VASP, 2 runs (173 to 174 atoms): 475 to 602 s each on 16 vCPUs (AMD EPYC).", "single points with a core hole in r²SCAN, then LAK, then HSE06, in VASP, 3 runs (173 atoms): 3,476 to 3,629 s each on 16 vCPUs (AMD EPYC, Intel Xeon).", "LAK ground state, with core levels and field gradients, in VASP (173 atoms): 524 s on 16 vCPUs (AMD EPYC).", "HSE06 ground state, with core levels and field gradients, in VASP (173 atoms): 1,763 s on 16 vCPUs (Intel Xeon)."]}